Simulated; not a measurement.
{"formula": "ScMn2", "space_group": "Cmcm", "property": "an error bar on a formation energy", "method": {"name": "BEEF-vdW's ensemble, starting from the crystal as relaxed in r²SCAN", "program": "VASP 6.6.1", "settings": {"compare": "elements"}, "run_in": "BEEF-vdW", "as_run": ["Energies in BEEF-vdW, by VASP. Each spread is one standard deviation over its ensemble of functionals, with the structures and densities held.", "The crystal was relaxed again in BEEF-vdW, from its ground state's magnetic order, and its volume fell by 11.1%."], "by_quantity": ["formation energy: BEEF-vdW, with its ensemble's spread"], "in_general": "The crystal, its elements and competing phases are relaxed in BEEF-vdW, which has an ensemble of variants (Wellendorff et al., 2012). All variants are GGAs with the same dispersion, so their spread misses shared errors. Of our 124 nonmagnetic compounds, 65% had a measured enthalpy within one spread. BEEF-vdW's formation enthalpies averaged 0.18 eV per atom too shallow for insulators, 0.12 for carbides, nitrides and borides, and about right for intermetallics. VASP gives the energies, their parts, forces and stresses, and ASE makes the ensemble's members from the parts. Our own scripts step the structures to their minima, take differences between phases, and work out the members' spread and shares."}, "notes": ["Energies in BEEF-vdW, by VASP. Each spread is one standard deviation over its ensemble of functionals, with the structures and densities held.", "It wasn't set against any competing phase.", "All the ensemble's functionals are GGAs, so its spread leaves out what a U or exact exchange would do to d or f electrons with moments. Our 124 test compounds had no moments."], "values": {"formation_energy_in_BEEF-vdW_in_eV_per_atom": "-0.151 (relaxed again to a volume 11% smaller than its ground state's)", "spread_of_the_formation_energy_over_BEEF-vdW's_ensemble_in_eV_per_atom": "0.065 (relaxed again to a volume 11% smaller than its ground state's)"}, "structure": {"cell": {"a": 5.269, "b": 8.969, "c": 8.498}, "sites": [["Sc", "8f", 0, 0.3296, 0.0634], ["Mn", "4a", 0, 0, 0], ["Mn", "4c", 0, 0.8122, 0.25], ["Mn", "8g", 0.2488, 0.5684, 0.25]], "relaxed_in": "r²SCAN", "starting_structure": "a calculated one from the Materials Project"}, "notes_on_the_results": {"notes": ["The crystal was relaxed again in BEEF-vdW, from its ground state's magnetic order, and its volume fell by 11.1%.", "Formation energy: −0.151 eV per atom, with a spread of 0.065, from hcp Sc (space group P6_3/mmc, ferromagnetic in BEEF-vdW, unlike the real metal) and α-Mn (space group I-43m, taken as ferrimagnetic, unlike the real metal).", "In BEEF-vdW the crystal relaxed again to a volume 11% smaller than its ground state's. So a difference from a value for the ground state's structure may be partly the structure's."], "on_the_method": {"uncertainty_of_the_calculation": {"formation energy": "0.07 eV per atom"}}}, "run_times": {"this_calculation": ["VASP, BEEF-vdW single point, 2 runs (12 atoms, spin-polarised): 1.8 min (24 k-points, light settings) and 10 min (256 k-points) on 16 vCPUs.", "The learned potential PET-OMat, finite-difference Hessian to precondition DFT's relaxation (12 atoms): 11 s on 4 vCPUs (Intel Xeon).", "VASP, BEEF-vdW relaxation (12 atoms, 108 k-points, spin-polarised, 9 steps): 41 min on 16 vCPUs (Intel Xeon).", "VASP, BEEF-vdW single point with its error ensemble, 2 runs (spin-polarised): 95 s (2 atoms, 2,560 k-points) and 15 min (12 atoms, 256 k-points) on 16 vCPUs (AMD EPYC).", "VASP, BEEF-vdW single point with its error ensemble (29 atoms, 6×6×6 k-mesh, spin-polarised): 30 min on 32 vCPUs (AMD EPYC).", "Together these used 34 vCPU-hours."]}}